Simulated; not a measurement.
{"title": "On β-Si₃N₄(0001) with 6.0 F and 6.0 NH per nm², one Si atom takes 1 OCH₃ in exchange for the surface's halide", "sort": "ligand exchange", "process": "A model of a step in thermal atomic layer etching. Materials and reagents are varied systematically, so this pair needn't be a known or workable etch.", "surface": "β-Si₃N₄(0001) with 6.0 F and 6.0 NH per nm². The reacting atom is one of the top Si atoms, chosen for its bonds to F. It starts with 3 N and 1 F as neighbours, of which 1 F is terminal.", "notation": "Each energy is that of its equation's right side less the left, so it's negative where energy is released. What isn't in square brackets is a gas.", "series": [{"series": "On fluorides and fluorinated surfaces, a metal atom takes 1 OCH₃ in exchange for the surface's halide", "what_changes": "the surface", "here": "β-Si₃N₄(0001) with 6.0 F and 6.0 NH per nm²"}, {"series": "On β-Si₃N₄(0001) with 6.0 F and 6.0 NH per nm², one Si atom takes 1 of an anionic ligand in exchange for the surface's halide", "what_changes": "the ligand", "here": "OCH₃"}], "method": {"slab": "The slab was cut from the bulk crystal, with five atomic planes. Its lowest layers are held at the bulk's places, and their cut bonds are capped with H. Its top was annealed with the learned potential PET-MAD-S 1.6, and r²SCAN+rVV10 then chose among several forms. For this record DFT relaxed all but the 60 held atoms of the slab's 141 (Si₄₅N₆₀H₂₇F₉), in a periodic cell of 13.16 by 13.16 Å at 120° (1.50 nm²) that is 27.5 Å high.", "dft": "Plane-wave PAW DFT in our DFT code, with a cutoff of 570 eV (around which the plane waves fade out), the Γ point alone, Gaussian smearing of 0.02 eV and a dipole correction. Each gas is one molecule in a box, at the same cutoff. Structures were converged on r²SCAN+rVV10's own forces, to 0.03 eV/Å unless a doubt says otherwise, by our optimiser, in which a learned potential only chooses the next point. Each energy is then a single point with a search for lower electronic states, magnetic ones included. The values in HSE06-D3(BJ), rev-vdW-DF2, RPBE and ωB97M-V are such single points on r²SCAN+rVV10's structures, and not those methods' own minima or saddles. RPBE has no dispersion term, so can put a state that dispersion binds, as it does a large adsorbed molecule, far too high.", "search": "Each changed surface was searched with the potential PET-MAD-S 1.6, learned from r²SCAN without spin, with D3(BJ) added, in 144 relaxations from random starts, short hot dynamics, ligands placed anew and hops of anions. Only forms in which every ligand is whole and bonded to the reacting atom, and no other metal atom has moved by over 1.6 Å, were counted. Molecules' shapes and spins were searched with the learned potential OrbMol-v2. DFT relaxed the lowest one or few of each, and its own lowest is given. A lower form may exist."}, "known_errors": ["This sort missed our check against the temperatures at which chlorosilanes and TiCl₄ begin to etch fluoride powders, which tests only an order. Over 17 cases, the energy of an atom's whole removal from one flat face in r²SCAN+rVV10 put 28 of 38 like pairs (74%) in the measured order, where the mark was 75% and chance gives 50%. Those cases rest on seven slabs, and no other ligand or sort of surface was tested.", "A search with twice the effort and another seed led DFT to a form of one of the changed surfaces over 0.1 eV lower in 11 of 46 repeated cases (by up to 1.33 eV). Those repeats were made without any deeper search. On halides, slabs with 1.5 to 2.1 times the atoms changed 12 cases' energies by 0.076 eV on average (2.1% of their mean size), and by at most 0.22. VASP, on the same structures and where it found the same total moments, changed 26 cases' energies by 0.035 eV on average (1.3% of their mean size), and by at most 0.18. A finer k-mesh changed 24 cases' energies by 0.007 eV on average (0.2% of their mean size), and by at most 0.08.", "With two or more ligands on the atom, one search alone can miss a far lower form. ", "Molecules and crystals passed our check of the changes between like cases, against measured or tabulated enthalpies, which include the vibrations that these energies lack. r²SCAN+rVV10's mean errors, with their shares of the enthalpies' mean size, were 0.17 eV (5%) for 19 sublimations of halides, 0.10 eV (9%) for 13 gaseous dimers and adducts, 0.31 eV (33%) for 9 gas reactions that each exchange two to four F for Cl (half of it from InF₃ alone) and 0.33 eV (35%) for 4 reactions that form gaseous acetylacetonates. In the first two groups its values mostly lie above the enthalpies. On r²SCAN+rVV10's structures the four shares were 4, 8, 50 and 52% in HSE06-D3(BJ); 11, 10, 39 and 46% in rev-vdW-DF2; 43, 42, 41 and 53% in RPBE; 4, 5, 35 and 24% in ωB97M-V.", "Energies are electronic ones, extrapolated to no smearing, with no zero-point, thermal or entropy terms and no spin–orbit coupling. They hold for this slab and coverage, and the slab's size wasn't varied for this case.", "These are differences between minima. No barrier was calculated, nor any decomposition of the ligands, and each gas is the one written molecule, though some would condense or form larger ones."], "values": [{"quantity": "energy to take up the last ligand from its acid", "definition": "[the starting surface] + CH₃OH → [the surface with 1 OCH₃ on its Si atom and 1 F fewer] + HF", "eV": {"r²SCAN+rVV10": 0.4, "HSE06-D3(BJ)": 0.33, "rev-vdW-DF2": 0.36, "RPBE": 0.68, "ωB97M-V": 0.33}, "agreement": "The 4 methods with dispersion agree on the sign, and span 0.07 eV, or 18% of r²SCAN+rVV10's value. RPBE, without dispersion, has the same sign as r²SCAN+rVV10."}, {"quantity": "energy to take up the last ligand from another reagent", "definition": "[the starting surface] + Si(CH₃)₃(OCH₃) → [the surface with 1 OCH₃ on its Si atom and 1 F fewer] + SiF(CH₃)₃", "eV": {"r²SCAN+rVV10": -0.15, "HSE06-D3(BJ)": -0.17, "rev-vdW-DF2": -0.14, "RPBE": 0.06, "ωB97M-V": -0.19}, "agreement": "The 4 methods with dispersion agree on the sign, and span 0.05 eV, or 33% of r²SCAN+rVV10's value. RPBE, without dispersion, has the opposite sign to r²SCAN+rVV10."}], "states": {"about": "All of these are r²SCAN+rVV10's, unless a key names another method. An atom's number is its place in the cell, and a bonded neighbour is any atom within about 1.3 times the sum of the covalent radii. A slab's gap and edges are those of the whole thin slab at its k-points, surface states and underside included, so they aren't the material's own. The dipole is the whole cell's, and is positive where its positive end is on top. Numbers differ from state to state. Positions are those of the reacting atom, its ligands and their bonded neighbours, or of the atoms around a vacancy, with the vacuum along +z.", "each": [{"state": "the starting surface", "formula": "Si₄₅N₆₀H₂₇F₉", "bonded_neighbours_Å": {"Si85": "F133 1.59, N99 1.69, N94 1.71, N79 1.72"}, "bonds_that_tie_it_to_the_surface_Å": {"Si85": [1.69, 1.71, 1.72]}, "bader_charges_e": {"Si85": 3.27}, "gap_eV": {"r²SCAN+rVV10": 4.66, "HSE06-D3(BJ)": 5.05}, "band_edges_from_the_vacuum_eV": {"r²SCAN+rVV10": {"highest_filled": -6.26, "lowest_empty": -1.6}, "HSE06-D3(BJ)": {"highest_filled": -6.92, "lowest_empty": -1.87}}, "dipole_e_Å": -0.94, "positions_Å": "N79 2.00 1.40 11.54; Si85 1.55 2.22 12.98; N94 2.19 3.80 13.13; N99 -0.14 2.35 12.94; F133 2.05 1.40 14.25"}, {"state": "the surface with 1 OCH₃ on its Si atom and 1 F fewer", "formula": "Si₄₅CH₃₀N₆₀OF₈", "other_starts_relaxed_by_dft_lie_higher_by_eV": [0.01], "bonded_neighbours_Å": {"Si85": "O141 1.63, N99 1.70, N94 1.72, N79 1.73"}, "bonds_that_tie_it_to_the_surface_Å": {"Si85": [1.7, 1.72, 1.73]}, "ligands'_bonds_to_metal_atoms_Å": ["OCH₃: O141–Si85 1.63"], "rise_from_its_starting_place_Å": 0.04, "bader_charges_e": {"Si85": 3.25, "O141": -1.43, "sum over the ligands": -0.84}, "gap_eV": {"r²SCAN+rVV10": 4.66, "HSE06-D3(BJ)": 5.05}, "band_edges_from_the_vacuum_eV": {"r²SCAN+rVV10": {"highest_filled": -6.02, "lowest_empty": -1.35}, "HSE06-D3(BJ)": {"highest_filled": -6.67, "lowest_empty": -1.62}}, "dipole_e_Å": -0.73, "positions_Å": "N79 1.99 1.40 11.55; Si85 1.55 2.20 13.02; N94 2.19 3.80 13.12; N99 -0.15 2.36 12.95; O141 2.05 1.40 14.35; C142 1.17 0.79 15.29; H143 1.75 0.12 15.91; H144 0.71 1.55 15.92; H145 0.38 0.21 14.78"}, {"state": "CH₃OH", "formula": "CH₄O", "bonded_neighbours_Å": {"H1": "O2 0.96"}, "bader_charges_e": {"H1": 0.56, "O2": -1.11}}, {"state": "HF", "formula": "HF", "bonded_neighbours_Å": {"H1": "F2 0.92"}, "bader_charges_e": {"H1": 0.72, "F2": -0.72}}, {"state": "Si(CH₃)₃(OCH₃)", "formula": "SiC₄H₁₂O", "bonded_neighbours_Å": {"Si1": "O14 1.65, C6 1.86, C10 1.87, C2 1.87"}, "bader_charges_e": {"Si1": 3.05, "C10": -0.73, "O14": -1.42}}, {"state": "SiF(CH₃)₃", "formula": "SiC₃H₉F", "bonded_neighbours_Å": {"Si1": "F2 1.61, C11 1.86, C3 1.86, C7 1.86"}, "bader_charges_e": {"Si1": 3.06, "F2": -0.88, "C11": -0.75}}]}, "notes_on_the_results": {"doubts": ["The crystal's own narrow channels run straight through the slab, to its held back. Its lowest empty level lies at its back."]}, "run_times": ["r²SCAN+rVV10 relaxation in our DFT code, with the learned potential PET-MAD choosing the steps, 3 runs (141 to 145 atoms): 78 to 97 s each on 16 vCPUs (AMD EPYC, Intel Xeon).", "r²SCAN+rVV10 single point in our DFT code, with a search for lower electronic states, 3 runs (141 to 145 atoms): 74 to 99 s each on 16 vCPUs (AMD EPYC).", "search for low forms with the learned potential PET-MAD and D3(BJ) (141 atoms): 2,377 s on 32 vCPUs (Intel Xeon).", "rev-vdW-DF2 single point in our DFT code, with a search for lower electronic states, 2 runs (141 to 145 atoms): 42 to 57 s each on 16 vCPUs (AMD EPYC).", "RPBE single point in our DFT code, with a search for lower electronic states, 2 runs (141 to 145 atoms): 34 to 49 s each on 16 vCPUs (AMD EPYC, Intel Xeon).", "HSE06-D3(BJ) single point in our DFT code, with a search for lower electronic states (141 atoms): 18 s on one H200.", "ωB97M-V single point in our DFT code, with a search for lower electronic states (141 atoms): 32 s on one H200.", "search for low forms with the learned potential PET-MAD and D3(BJ) (145 atoms): 1,359 s on 16 vCPUs (AMD EPYC).", "HSE06-D3(BJ) single point in our DFT code, with a search for lower electronic states (145 atoms): 248 s on 16 vCPUs (AMD EPYC).", "ωB97M-V single point in our DFT code, with a search for lower electronic states (145 atoms): 1,286 s on 16 vCPUs (Intel Xeon).", "search for a molecule's low forms with the learned potential OrbMol-v2, 4 runs (2 to 18 atoms): 9 to 34 s each on 8 vCPUs (AMD EPYC, Intel Xeon).", "r²SCAN+rVV10 relaxation of a molecule in our DFT code, with the learned potential OrbMol-v2 choosing the steps, 4 runs (2 to 18 atoms): 12 to 24 s each on 16 vCPUs (AMD EPYC).", "r²SCAN+rVV10 single point of a molecule in our DFT code, with a search for lower electronic states, 4 runs (2 to 18 atoms): 32 to 57 s each on 8 vCPUs (AMD EPYC).", "rev-vdW-DF2 single point of a molecule in our DFT code, with a search for lower electronic states, 4 runs (2 to 18 atoms): 18 to 36 s each on 8 vCPUs (AMD EPYC).", "RPBE single point of a molecule in our DFT code, with a search for lower electronic states, 4 runs (2 to 18 atoms): 9 to 18 s each on 8 vCPUs (AMD EPYC).", "HSE06-D3(BJ) single point of a molecule in our DFT code, with a search for lower electronic states, 3 runs (2 to 14 atoms): 19 to 38 s each on 8 vCPUs (AMD EPYC).", "ωB97M-V single point of a molecule in our DFT code, with a search for lower electronic states, 2 runs (2 to 6 atoms): 66 to 80 s each on 8 vCPUs (AMD EPYC).", "HSE06-D3(BJ) single point of a molecule in our DFT code, with a search for lower electronic states (18 atoms): 10 s on one H200.", "ωB97M-V single point of a molecule in our DFT code, with a search for lower electronic states, 2 runs (14 to 18 atoms): 18 to 20 s each on one H200.", "a run of our DFT code that needed more memory (14 atoms): 55 s on 8 vCPUs (AMD EPYC)."]}